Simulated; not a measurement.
{"formula": "Ta2O5", "space_group": "C2", "property": "vacancy", "of": {"defect": "O vacancy", "charge": 0}, "method": {"name": "r²SCAN supercell, relaxed in a fixed cell", "program": "dft", "known_error": "In 25 pure metals the vacancy's energy was 0.3 eV from the measured one on average and up to 1.1 eV off, and O's in twelve oxides 0.8 eV and up to 1.9; no alloy or metallic compound was checked, and of magnetic compounds only two oxides, whose O vacancies were 0.3 and 0.9 eV too high."}, "notes": ["Only the neutral defect was calculated, though in a crystal with a gap a charged one may cost less.", "An element's sites are numbered in the order in which the structure lists them.", "The values leave out spin–orbit coupling.", "The remaining notes are on the crystal's structure and ground state.", "The gap in r²SCAN is typically 20 to 30% too narrow, by our tests."], "caution": "The crystal's structure or ground state is in some doubt; see the notes after the results.", "values": {"formation_energy_with_its_atom_put_in_its_element_eV": null, "element_as": null, "change_of_net_moment_muB": null}, "structure": {"cell": {"a": 6.028, "b": 5.129, "c": 5.768, "beta": 118.21}, "sites": [["Ta", "4c", 0.1906, 0, 0.7938], ["O", "2a", 0, 0.7608, 0], ["O", "4c", 0.0751, 0.3295, 0.8522], ["O", "4c", 0.1751, 0.9763, 0.4597]], "relaxed_in": "r²SCAN", "starting_structure": "a calculated one from the Materials Project"}, "ground_state": {"method": "r²SCAN", "program": "dft", "energy_above_hull_meV_per_atom": 413, "magnetic_order": "none"}, "notes_on_the_results": {"notes": ["Its energy isn't settled. Of the 39 atoms over 5.1 Å away, it moves 29 by more than the 0.5 Å that is allowed. The largest such move is O's 1.35 Å, so the supercell may be too small for it, or the crystal unstable. The crystal itself has a lower form, into which the defect lets it relax. With the atom put back, the supercell of 84 atoms relaxes to 224 meV per atom under the crystal, or 18.82 eV in all. There O has moved furthest, by 2.07 Å, and to within 0.1 Å the space group is P1. In a supercell of 84 atoms that repeats every 10.3 Å, the calculation gave 5.09 eV for the vacancy on O2, against O₂ molecules. The vacancy is set against the supercell relaxed without it, which lies 18.82 eV under the undistorted crystal. A lone vacancy's energy in this crystal may be very different, so nothing here counts as a value. A learned potential (PET-OMat) finds the crystal itself ready to distort, as DFT does, so DFT started from the undistorted crystal. Other minima weren't looked for, and one may be lower.", "The remaining notes are on the crystal's structure and ground state.", "The crystal lies 413 meV per atom above another structure of this formula, one built by analogy with a form of Nb₂O₅, in space group C2/c."]}, "run_times": {"this_property": ["The learned potential PET-OMat, relaxations of a supercell with a vacancy (83 atoms, 3 defect positions): 2.3 min on 16 vCPUs (Intel Xeon).", "r²SCAN relaxation in a fixed cell, 2 runs (83 atoms, 6 k-points): 6 s (18 steps) and 11 s (41 steps) on one H100 GPU.", "r²SCAN relaxation in a fixed cell (83 atoms, 6 k-points, 19 steps): 61 s on 16 vCPUs (AMD EPYC).", "r²SCAN relaxation in a fixed cell (84 atoms, 6 k-points, 15 steps): 5.9 min on 4 vCPUs (Intel Xeon Platinum 8488C).", "r²SCAN single point, 4 runs: from 33 s (83 atoms, 6 k-points, spin-polarised) to 63 s (84 atoms, 16 k-points) on 16 vCPUs, summing to 2.9 min.", "r²SCAN single point, 3 runs (83 atoms): from 4 s (16 k-points) to 4 s (6 k-points, spin-polarised) on one H100 GPU, summing to 12 s.", "r²SCAN single point, 3 runs: from 5 s (7 atoms, 72 k-points) to 1.7 min (83 atoms, 6 k-points, spin-polarised) on 4 vCPUs, summing to 2.0 min.", "Together these used 2.2 vCPU-hours and 29 s of an H100.", "Its runs, timed or not, include those on the perfect crystal, but not any shared ones behind its element's energy."]}}